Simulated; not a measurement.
{"formula": "Sr3V2O8", "space_group": "R-3m", "property": "surface energy and band edges", "of": {"face": "(0 1 -1 5)", "termination": "O, with 2 O at 0.16 Å beneath it as cut"}, "method": {"name": "r²SCAN on a slab, with HSE06 for the band edges that are marked so", "program": "dft", "known_error": "In our tests on ten faces, ionisation energies were on average 0.4 eV off in HSE06 and 0.8 in r²SCAN, and up to 1.1 and 1.7 too low (MgO), and seven faces' affinities 0.3 and 0.4 eV off on average, and up to 0.9 and 1.2; the surface energy is untested."}, "notes": ["The band edges are the crystal's own, and leave out the face's states in the gap.", "The slab is bare and stoichiometric. A learned potential (PET-OMat) chose its cut and starting positions, from which r²SCAN relaxed it, with its middle held. A reconstruction may have been missed.", "The remaining notes are on the crystal's structure and ground state.", "In our tests on thirteen oxides of pentavalent V, the gap in r²SCAN was from 13% narrower than the measured one to 30% wider, and more often wider."], "structure": {"cell": {"a": 5.609, "c": 20.119}, "sites": [["Sr", "3a", 0, 0, 0], ["Sr", "6c", 0, 0, 0.202], ["V", "6c", 0, 0, 0.4061], ["O", "6c", 0, 0, 0.3219], ["O", "18h", 0.1659, 0.8341, 0.5652]], "relaxed_in": "r²SCAN", "starting_structure": "a calculated one from the Open Quantum Materials Database", "slab": {"atoms": 78, "thickness_A": 18.6, "surface_cell": {"a": 5.61, "b": 10.88, "gamma": 104.9}}}, "values": {"surface_energy_J_per_m2": 0.67, "ionisation_energy_eV": 7.09, "electron_affinity_eV": 2.99, "ionisation_energy_hse06_eV": 7.8, "electron_affinity_hse06_eV": 2.51, "gap_at_face_eV": 3.85, "filled_surface_states_above_valence_top_eV": 0.26, "tensile_surface_stress_averaged_over_directions_N_per_m": 0.9, "outer_atoms_move_out_from_slab_middle_A": {"O": 0.04}}, "ground_state": {"method": "r²SCAN", "program": "dft", "energy_above_hull_meV_per_atom": 0, "magnetic_order": "none"}, "notes_on_the_results": {"notes": ["The cut breaks 20.3 Sr–O (2.41 to 2.87 Å) bonds per nm², besides 3.4 Sr–O (3.25 Å) contacts, for the two new faces together.", "The remaining notes are on the crystal's structure and ground state.", "The crystal's relaxation began in space group C2 with 13 atoms in the primitive cell, and ended within 0.03 Å of the higher symmetry of space group R-3m."]}, "run_times": {"this_property": ["The learned potential PET-OMat, first guess at the structure, which DFT may not use (13 atoms): 8 s on 4 vCPUs (Intel Xeon).", "The learned potential PET-OMat, screening and relaxations of candidate slabs, 3 runs (at most 128 atoms): from 2.6 min (1 face) to 6.9 min (14 faces) on 16 vCPUs, summing to 12 min.", "r²SCAN relaxation in a fixed cell, 6 runs (cell with vacuum): from 28 s (26 atoms, 9 k-points, 8 steps) to 3.7 min (130 atoms, 6 k-points, 6 steps) on 16 vCPUs (Intel Xeon), summing to 9.6 min.", "r²SCAN single point, 7 runs: from 9 s (52 atoms, 6 k-points, cell with vacuum) to 59 s (78 atoms, 8 k-points, cell with vacuum) on 16 vCPUs, summing to 3.4 min.", "r²SCAN single point, 4 runs: from 16 s (13 atoms, 4×4×4 k-mesh) to 31 s (26 atoms, 16 k-points, cell with vacuum) on 4 vCPUs (Intel Xeon), summing to 88 s.", "r²SCAN single point with band energies, 3 runs (cell with vacuum): from 52 s (39 atoms, 16 k-points, bands at 24 k-points) to 2.0 min (130 atoms, 6 k-points, bands at 17 k-points) on 16 vCPUs, summing to 4.2 min.", "r²SCAN single point with band energies, 2 runs (13 atoms, bands at 1 k-point): 11 s (30 k-points) and 11 s (45 k-points) on 4 vCPUs (Intel Xeon).", "HSE06 single point with band energies (13 atoms, 30 k-points, bands at 4 k-points): 25 s on 16 vCPUs (Intel Xeon).", "HSE06 single point, 2 runs (cell with vacuum): 51 s (26 atoms, 9 k-points) and 1.8 min (52 atoms, 6 k-points) on 16 vCPUs (Intel Xeon).", "Together these used 8.8 vCPU-hours.", "These runs were for 3 cuts of its faces together."]}}